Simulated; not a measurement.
{"formula": "CaRu2As2", "space_group": "I4/mmm", "property": "orbital make-up of the electronic states", "method": {"name": "r²SCAN, with Löwdin's projections of the states", "program": "our DFT code", "known_error": "In our tests on 61 crystals, our DFT code and VASP agreed within 0.05 eV on a centre and 1 point on a share nine times in ten, but another choice of orbitals often changes a share by 10 to 60% of itself, and typically moves a centre by 0.1 eV, or by 0.3 for an early metal's d and 0.7 for a metal's p."}, "notes": ["Our DFT code projects the states on free atoms' orbitals, made orthogonal by Löwdin's method, and our own script averages over energy, so counts and shares are approximate.", "A shell's centre is the mean energy of the middle 80% of its filled states, over all its element's atoms, and its marks are the means around their 10% and 90% points. Its count includes its share of the bonds, so a formally empty shell has one too.", "Energies are from the Fermi level, and states are counted down to −12 eV, or −17 for As 4s and As 4p. A shell may have gaps between its marks, so its centre is a mean and needn't be a level. Weight in a distant band can pull a mark far out, and the centre too.", "Densities of states are of both spins, and are converged to about 5%, except beside narrow peaks and in dips. Those at the Fermi level are averaged over about 0.1 eV, so beside a steep edge they take in its tail.", "The rest of the states lies in shells that aren't named, such as most elements' outer s, or in no orbital, as between the atoms. Most metals' empty p shells aren't projected on, so their neighbours' counts and shares take in part of that weight.", "The empty d shell of Ca is projected on for the shares, and not for the counts.", "The d shell of Ca is wide enough to take in part of the neighbours' states, so its weight at the Fermi level can be too high."], "structure": {"cell": {"a": 4.179, "c": 10.366}, "sites": [["Ca", "2a", 0, 0, 0], ["Ru", "4d", 0, 0.5, 0.25], ["As", "4e", 0, 0, 0.3664]], "relaxed_in": "r²SCAN", "starting_structure": "a calculated one from the Materials Project"}, "values": {"filled_shells": {"Ru 4d": {"electrons_per_atom": 7.6, "centre_eV": -2.66, "lower_mark_eV": -5.4, "upper_mark_eV": -0.9}, "As 4s": {"electrons_per_atom": 1.6, "centre_eV": -12.26, "lower_mark_eV": -13.2, "upper_mark_eV": -7.0}, "As 4p": {"electrons_per_atom": 3.6, "centre_eV": -4.73, "lower_mark_eV": -6.3, "upper_mark_eV": -2.2}}, "states_at_the_fermi_level_per_eV_per_atom": 0.27, "mean_states_per_eV_per_atom_in_ranges_from_the_fermi_level": {"−1.5 to 0 eV": 0.65, "−0.3 to 0 eV": 0.29, "0 to 0.3 eV": 0.27, "0 to 1.5 eV": 0.56}, "shares_at_the_fermi_level_percent": {"Ru 4d": 53, "As 4p": 20, "Ca 3d": 10, "As 4s": 5, "the rest": 12}, "states_at_the_fermi_level_per_eV_per_atom_of_its_element": {"Ca 3d": 0.13, "Ru 4d": 0.36, "As 4s": 0.032, "As 4p": 0.13}}, "ground_state": {"method": "r²SCAN", "program": "our DFT code", "energy_above_hull_meV_per_atom": 0, "magnetic_order": "none"}, "notes_on_the_results": {"notes": ["Within 1.5 eV of the Fermi level the density of states, per eV and atom and averaged over about 0.1 eV, is highest (1.15) at the lower end of that range. Within 1.5 eV of the Fermi level it is lowest (0.27) at the Fermi level."]}, "run_times": {"this_property": ["Our DFT code, r²SCAN single point with density of states, 2 runs (5 atoms, 9×9×9 k-mesh, 17×17×17 k-mesh for the density of states): 23 to 26 s each on 4 vCPUs (AMD EPYC).", "Of these, the runs added for the analysis of the shells used 92 vCPU-seconds.", "Of these, the runs added for the analysis of the Fermi level used 1.7 vCPU-minutes."]}}